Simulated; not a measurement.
{"formula": "Ga5Al", "space_group": "P2_1/m", "property": "relaxed structure and formation energy", "method": {"name": "r²SCAN", "program": "dft", "known_error": "On alloys and other crystals with few anions or none in our tests, it missed measured formation enthalpies by 0.05 eV per atom and volumes by 1.5% on average. Its competing phases and elements may have used any of our builds. Put on one zero, their energies agreed within 0.13 meV per atom in nine of ten, but about one magnetic run in fifty ended in another state."}, "notes": ["The hull is built from a list of measured and predicted phases of these elements, in the same method. Most of those were relaxed by a learned potential and then loosely by DFT, which in a few left the potential's cell as it was.", "The states at the Fermi level are averaged over about 0.1 eV.", "A label such as Ga1 counts that element's sites, in the structure's order.", "The formation energy is relative to α-Ga and fcc Al."], "caution": "Some of these results are doubtful; see the notes after them.", "values": {"formation_energy_eV_per_atom": 0.089, "energy_above_hull_meV_per_atom": 89, "cohesive_energy_eV_per_atom": 2.88, "band_gap_eV": 0.0, "states_at_fermi_level_per_eV_per_atom": 0.32, "unenhanced_sommerfeld_coefficient_mJ_per_K2_per_mol_of_atoms": 0.75, "density_g_per_cm3": 5.79, "volume_Å3_per_atom": 17.96, "magnetic_order": "none", "dimensions_of_bonding": 3, "is_polar": false, "nearest_neighbours_Å": {"Ga–Ga": 2.69, "Ga–Al": 2.71}, "neighbours": {"Ga1": "8 Ga (2 at 2.70, 4 at 2.83 and 2 at 3.27 Å) and 2 Al at 2.75 and 2.76 Å", "Ga2": "9 Ga (7 at 2.69 to 2.83 and 2 at 3.27 to 3.30 Å) and 1 Al at 2.81 Å", "Ga3": "7 Ga (6 at 2.70 to 2.85 and 1 at 3.25 Å) and 2 Al at 2.71 and 2.80 Å", "Al": "8 Ga at 2.71 to 2.81 Å"}, "lowest_mixture_of_other_formulas": [{"formula": "Ga", "share_of_atoms": 0.833}, {"formula": "Al", "share_of_atoms": 0.167}], "energy_above_that_mixture_meV_per_atom": 89}, "structure": {"cell": {"a": 4.206, "b": 9.842, "c": 5.51, "beta": 109.13}, "sites": [["Ga", "2e", 0.2332, 0.25, 0.4332], ["Ga", "4f", 0.23, 0.5823, 0.4337], ["Ga", "4f", 0.2334, 0.5847, 0.934], ["Al", "2e", 0.2224, 0.25, 0.9306]], "relaxed_in": "r²SCAN", "before_relaxation": {"source": "a calculated one from the Alexandria database", "space_group": "P2_1/m", "cell": {"a": 4.772, "b": 8.72, "c": 5.652, "beta": 107.85}, "sites": [["Ga", "2e", 0.238, 0.25, 0.4368], ["Ga", "4f", 0.2346, 0.5839, 0.4412], ["Ga", "4f", 0.2432, 0.585, 0.9422], ["Al", "2e", 0.2222, 0.25, 0.9339]]}}, "notes_on_the_results": {"notes": ["DFT reaches this structure both by itself and after a learned potential has taken the relaxation's first steps. No distortion of lower symmetry was looked for, except any that an order of spins or orbitals brings, so the crystal may be unstable against one.", "The crystal's relaxation moved far from the starting structure.", "Another structure of this formula, one from Alexandria in space group I4/mcm, lies 21 meV per atom above the crystal.", "No moments survive from a start with parallel spins."]}, "run_times": {"relaxation_and_ground_state": ["The learned potential PET-MAD, first guess at the structure, which DFT may not use (12 atoms): 11 s on 4 vCPUs (Intel Xeon).", "r²SCAN single point, 4 runs (12 atoms): from 12 s (168 k-points, light settings) to 20 s (48 k-points, spin-polarised) on 4 vCPUs (AMD EPYC), summing to 63 s.", "r²SCAN single point, 4 runs (12 atoms): from 9 s (168 k-points, spin-polarised, light settings) to 12 s (432 k-points) on 16 vCPUs (AMD EPYC), summing to 42 s.", "r²SCAN relaxation, 5 runs (12 atoms): from 9 s (90 k-points, 5 steps) to 23 s (450 k-points, 10 steps) on 16 vCPUs (AMD EPYC), summing to 91 s.", "r²SCAN single point with band energies (12 atoms, 210 k-points, bands at 306 k-points): 17 s on 16 vCPUs (AMD EPYC).", "Together these used 45 vCPU-minutes."]}}